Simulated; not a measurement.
{"formula": "La5Zn2Sn", "space_group": "I4/mcm", "property": "magnetic moments under pressure", "method": {"name": "r²SCAN, from cells of slightly less and more volume with the shape and atoms relaxed, at 0 K", "program": "dft", "known_error": "In our tests of r²SCAN on three strongly magnetic metals, the net moment's fall with pressure was within 12% of the measured one in two of them, but three times too small in YFe₂, and in 29 crystals whose d ln m/d ln V was 1 or more, another meta-GGA found no magnetic order in half, and typically differed by a factor of two in the rest."}, "notes": ["The values leave out spin–orbit coupling.", "The remaining notes are on the crystal's structure and ground state.", "r²SCAN can give a metal moments that are too large, or that the real one lacks, and can choose the wrong order."], "caution": "Some of these results are doubtful; see the notes after them.", "structure": {"cell": {"a": 8.634, "c": 13.303}, "sites": [["La", "4c", 0, 0, 0], ["La", "16l", 0.1572, 0.6572, 0.3548], ["Zn", "8h", 0.1377, 0.6377, 0], ["Sn", "4a", 0, 0, 0.25]], "relaxed_in": "r²SCAN", "starting_structure": "a measured one from the Crystallography Open Database"}, "values": {"log_moment_slope_with_log_volume": 2.27, "hydrostatic_bulk_modulus_GPa": 42.5}, "ground_state": {"method": "r²SCAN", "program": "dft", "energy_above_hull_meV_per_atom": 11, "magnetic_order": "ferromagnetic"}, "notes_on_the_results": {"notes": ["With 2% less and more volume (steps of 0.02 in ln V), and the shape and atoms relaxed, in the same magnetic order, the pressure changes by +0.88 and −0.82 GPa, which is a bulk modulus of 42.5 GPa. Each 1% of volume changes a by 0.31% and c by 0.38%.", "The integral of the spin density's size, which is 0.24 μB per atom, changes by −4.90% when squeezed and by +4.18% when stretched, so d ln m/d ln V is 2.27. The net moment changes by −0.017 and +0.006 μB per formula unit.", "Its elastic constants didn't settle whether the structure is mechanically stable, and these results are for it with its symmetry kept.", "The remaining notes are on the crystal's structure and ground state.", "Its cell's c ends 7% shorter than in the measured structure from which it began, which is beyond the usual error."]}, "run_times": {"this_property": ["r²SCAN relaxation in a fixed cell, 7 runs (16 atoms, 200 k-points, spin-polarised): from 50 s (2 steps) to 82 s (3 steps) on 16 vCPUs (AMD EPYC), summing to 7.9 min."]}}